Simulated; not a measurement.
{"formula": "Na2Cr2TiTe6", "space_group": "C2/m", "property": "magnetic ground state among collinear orders", "method": {"name": "r²SCAN+rVV10", "program": "dft", "known_error": "On metals of V to Ni other than oxides and halides in our tests, it told rightly whether a magnet has a net moment or is an antiferromagnet in 82 of 96, made strong magnets' net moments 14% too large on average, and gave moments to 13 of 22 that have no magnetic order. Its competing phases and elements may have used any of our builds. Put on one zero, their energies agreed within 0.13 meV per atom in nine of ten, but about one magnetic run in fifty ended in another state."}, "notes": ["The moments are spins alone, and a site's is that within a sphere whose radius is about 0.4 of its atom's shortest bond.", "A label such as Te1 counts that element's sites, in the structure's order.", "The values with spin–orbit coupling rest on a further run, with no atom moved and the spins started along c. All the others leave it out.", "The polarisation is averaged over about 0.1 eV.", "Moments that are too large can reverse the polarisation's sign, as they do in iron.", "In our tests, without rVV10, r²SCAN made most magnetic metals' net moments too large, a few by over half. A weak moment can be several times too large, and even a large one may not be real."], "caution": "Some of these results are doubtful; see the notes after them.", "values": {"magnetic_order": "ferromagnetic", "kind_of_order_is_decided_in_this_method": false, "net_moment_μB_per_formula_unit": 6.0, "magnetisation_T": 0.23, "site_moments_μB": {"Cr": 3.14, "Ti": 0.19, "Te1": -0.09, "Te2": -0.11}, "spin_polarisation_at_fermi_level_percent": 88, "with_spin_orbit": {"sizes_of_spin_moments_μB": {"Cr": 3.15, "Ti": 0.27}, "net_spin_moment_μB_per_formula_unit": 6.12}, "without_it_on_the_same_k_points": {"sizes_of_spin_moments_μB": {"Cr": 3.14, "Ti": 0.27}, "net_spin_moment_μB_per_formula_unit": 6.0}, "list_of_orders": [{"order": "spins opposed in none of the Cr–Cr pairs at 3.94 Å, none at 3.99 Å and all at 7.83 Å", "energy_meV_per_magnetic_atom": 0.0}, {"order": "parallel spins", "energy_meV_per_magnetic_atom": 0}, {"order": "spins opposed in none of the Cr–Cr pairs at 3.94 Å, all at 3.99 Å and none at 7.83 Å", "energy_meV_per_magnetic_atom": 7.5}, {"order": "spins opposed in none of the Cr–Cr pairs at 3.94 Å, all at 3.99 Å and all at 7.83 Å", "energy_meV_per_magnetic_atom": 7.9}, {"order": "spins opposed in all of the Cr–Cr pairs at 3.94 Å, all at 3.99 Å and none at 7.83 Å", "energy_meV_per_magnetic_atom": 34}]}, "structure": {"cell": {"a": 6.862, "b": 11.856, "c": 7.83, "beta": 106.83}, "sites": [["Na", "4g", 0, 0.1646, 0], ["Cr", "4h", 0, 0.3317, 0.5], ["Ti", "2c", 0, 0, 0.5], ["Te", "4i", 0.2701, 0, 0.2925], ["Te", "8j", 0.239, 0.1675, 0.7082]], "relaxed_in": "r²SCAN+rVV10", "starting_structure": "a calculated one from the Alexandria database"}, "ground_state": {"method": "r²SCAN+rVV10", "program": "dft", "energy_above_hull_meV_per_atom": 34}, "notes_on_the_results": {"notes": ["By their coarse meshes of k-points, the list's energies can be several meV off.", "The magnetic order is undecided, since the lowest states are too close to rank with confidence. One of them has opposed spins and no net moment, and the values are for another.", "This is the lowest state found from 11 collinear starts. The list's distances and energies, per Cr, are from rougher runs with fewer k-points, on the structure relaxed from parallel spins. With the full k-points, and relaxed only where that promised a gain, the best other state lies within 0.1 meV per Cr of it. The list leaves out further states, from +12.7 up.", "The minority spin has a gap of 0.24 eV, with the Fermi level within 0.05 eV of its lower edge.", "The ground state's bands, in r²SCAN+rVV10, touch or overlap only slightly, and that functional can close a real gap.", "Spin–orbit coupling takes the ground state's density of states at the Fermi level from 0.11 to 0.16 per eV per atom."]}}